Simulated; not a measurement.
{"formula": "FeSb3(PO4)6", "space_group": "R3", "property": "Bader charges", "method": {"name": "r²SCAN+U (U = 2.5 eV on Fe), with Bader's analysis of the density", "program": "our DFT code", "known_error": "In our tests on over 100 crystals, our DFT code's and VASP's mean charges of an element differed by 0.01 e in the median, and by about 0.3 e at most, in perchlorates, where our DFT code's match a calculation with all the electrons."}, "notes": ["Sites are numbered by element in the order of the structure's list, and are given only where an element's atoms differ by 0.05 e or more.", "A Bader charge is not an oxidation state: in a salt it's usually smaller, and in an alloy it also counts how the atoms share the space.", "Our own script averages the atoms' charges, and gives any maximum of the density on a bond between two like atoms of a non-metal or metalloid to those atoms.", "The values leave out spin–orbit coupling.", "The remaining notes are on the crystal's structure and ground state.", "In our tests on oxides, the gap in r²SCAN with a U missed measured ones by 0.5 eV on average, and was about as often too wide as too narrow.", "r²SCAN+U can choose the wrong magnetic order, or give one to a crystal that really has none."], "caution": "The crystal's structure or ground state is in some doubt; see the notes after the results.", "values": {"mean_charges_e": {"Fe": 2.12, "Sb": 3.31, "P": 3.91, "O": -1.48}, "charges_of_unlike_sites_e": {"O1": -1.46, "O2": -1.51, "O3": -1.5, "O4": -1.45, "O5": -1.48, "O6": -1.47, "O7": -1.5, "O8": -1.46}, "mean_basin_volumes_Å3": {"Fe": 7.3, "Sb": 8.4, "P": 2.7, "O": 15.8}}, "structure": {"cell": {"a": 8.322, "c": 22.278}, "sites": [["Fe", "3a", 0, 0, 0.0038], ["Sb", "3a", 0, 0, 0.2145], ["Sb", "3a", 0, 0, 0.5002], ["Sb", "3a", 0, 0, 0.7094], ["P", "9b", 0.0027, 0.2859, 0.1059], ["P", "9b", -0.002, 0.7128, 0.6087], ["O", "9b", 0.0808, 0.2189, 0.7601], ["O", "9b", 0.0805, 0.2206, 0.0576], ["O", "9b", -0.007, 0.8014, 0.5484], ["O", "9b", -0.0236, 0.8061, 0.2691], ["O", "9b", 0.1445, 0.46, 0.8337], ["O", "9b", 0.1991, 0.7534, 0.3251], ["O", "9b", 0.1898, 0.7521, 0.6222], ["O", "9b", 0.1297, 0.4972, 0.1153]], "relaxed_in": "r²SCAN+U (U = 2.5 eV on Fe)", "starting_structure": "a calculated one from the Materials Project"}, "ground_state": {"method": "r²SCAN+U", "program": "our DFT code", "energy_above_hull_meV_per_atom": 0, "magnetic_order": "ferromagnetic", "kind_of_order_is_decided_in_this_method": false}, "notes_on_the_results": {"notes": ["The basins leave out 4% of the cell, where the density is under 0.001 electrons per bohr³.", "The remaining notes are on the crystal's structure and ground state.", "The crystal's relaxation moved far from the starting structure.", "The magnetic order is undecided, since the lowest states are too close to rank with confidence. The spins lie 8.3 Å or more apart and hardly couple, so they would be paramagnetic at all but the lowest temperatures."]}, "run_times": {"this_property": ["Our DFT code, r²SCAN+U single point with Bader charges (34 atoms, 108 k-points, spin-polarised): 70 s on 16 vCPUs (AMD EPYC)."]}}